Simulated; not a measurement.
{"material": "amorphous SiO₂/largely crystalline HfO₂ with an oxide layer of 50% Be and 50% Sn", "family": "dipole layers between amorphous silica and largely crystalline hafnia", "design": {"dopant": "Sn", "codopant": "Be", "share": 50}, "added_cations_1e14_per_cm2": {"Be": 3.63, "Sn": 3.63}, "method": "Learned potentials made this structure. NEP89 quenched the two films, and PET-MAD relaxed them, and then, with every mass set to 25 u, melted the middle of the stack at 5000 K, held it at 3200 K for 4.5 ps, cooled it to 1400 K in 9 ps and then to 100 K, and relaxed it. r²SCAN at 500 eV (PAW, Γ point, dipole correction) then relaxed it for up to 12 steps, towards 0.12 eV/Å. Atoms tagged 0 stayed where the potentials put them, and those tagged 2 moved as one body. The undoped stacks' and crystalline oxides' values were calculated beforehand in the DFT code, with the same PAW files. A threshold shift is the vacuum step of a blank, which is the same stack with a layer of HfO₂, less this stack's.", "check_against_measurements": "This method missed its check: for six elements, differences between mean shifts were 0.32 V off, where 0.25 was allowed and predicting no change gives 0.44. That supports a large change's direction, and not its size. The other quantities are unchecked. No measured shift was compared for Be. No measured shift was compared for Sn.", "limits": "There is no silicon channel, gate metal or fixed charge, and the layer was put at the interface by hand. The potentials have no explicit long-range electrostatics. PET-MAD's energies favour large dipoles more than r²SCAN's do, so it probably exaggerates differences between layers. The slab's free faces can set its gap. The melt's height is fixed by an assumed volume for each oxide, which the added thickness mostly repeats.", "note": "This is one small glass. Its step scatters from glass to glass by 0.6 to 1.2 V, depending on the layer, so only the mean of many is a prediction. A state's shares are as the DFT code divides it among the atoms, and another division would give other shares.", "zero_of_the_shifts": "The blank only adds HfO₂ to HfO₂, which should shift nothing, yet its vacuum step lies 0.26 ± 0.05 V from that of the stack with no layer, for an unknown cause. So the zero of these shifts is unsure by about that much, and those from the blank were mostly more negative than the measured ones.", "threshold_shift_of_all_cells_V": {"mean": -0.002, "standard_error": 0.074, "cells": 120, "mean_from_the_stack_with_no_layer": 0.257}, "r2SCAN": {"vacuum_step_hafnia_less_silica_eV": -0.979, "slab_gap_eV": 2.3, "highest_filled_state_shares": {"O": 0.95, "Si": 0.0, "Hf": 0.05, "Be": 0.0, "Sn": 0.0}, "lowest_empty_state_shares": {"O": 0.53, "Si": 0.07, "Hf": 0.0, "Be": 0.02, "Sn": 0.38}, "threshold_shift_V": -0.606, "largest_force_left_eV_per_angstrom": 1.598, "dopants": {"Be": {"effective_coordination_number": 2.63, "oxygen_bond_angstrom": 1.525, "share_of_its_oxygens_on_Si": 0.4, "share_of_its_oxygens_on_Hf": 0.7}, "Sn": {"effective_coordination_number": 5.13, "oxygen_bond_angstrom": 2.042, "share_of_its_oxygens_on_Si": 0.55, "share_of_its_oxygens_on_Hf": 0.59}}, "Si_O_Si_bridges": 40, "oxygens_on_one_Si": 16, "O_O_bonds": 0}, "structure_from_the_learned_potentials": {"cell_angstrom": [10.5, 10.5, 28.0], "elements": "O O Si O O O O Si O O O Si O O O Si O Si Si O O O O O O O Si O Si Si O O O Si O O Si O Si O Si O O O O Si O O Si O Si O O O O Si O O Si O O Si Si O O Si Si O Si Si O O O Hf O Hf O Hf Hf Hf Hf Hf O O O O O Hf O O O O O O O Hf O Hf O Hf O Hf O O Hf O Hf O Hf O O O Hf O O O O Hf O O O O O Hf O Hf Hf O O O Hf O Hf O O O O Hf O Hf O O O O O Be Be Be O Sn Sn Sn O Be O O O O Sn O O O O O", "tags": "01110110011110011111010011011001010100000110011000001100011110110000110111122212122222121112121122212221112212111122212212121121121111112222212111111111111111111111", "positions_angstrom": [[8.967, 6.445, 8.067], [8.025, 3.023, 15.347], [0.655, 2.037, 14.069], [5.179, 6.596, 9.664], [9.405, 0.626, 7.953], [10.31, 8.921, 15.53], [9.258, 5.065, 10.212], [9.169, 3.607, 6.198], [5.308, 5.463, 5.239], [6.408, 6.703, 12.042], [9.832, 8.436, 12.957], [0.002, 7.818, 14.298], [3.593, 9.548, 15.6], [7.286, 8.563, 7.831], [1.901, 3.538, 7.48], [0.563, 2.184, 10.909], [0.48, 0.755, 10.1], [1.989, 4.306, 8.895], [9.68, 10.412, 9.429], [2.911, 9.256, 9.465], [4.008, 9.13, 7.32], [3.527, 4.809, 9.062], [6.119, 5.39, 7.672], [0.86, 5.498, 8.74], [3.96, 2.711, 10.582], [4.354, 2.105, 13.387], [3.455, 10.267, 8.315], [7.312, 4.18, 11.647], [3.633, 9.12, 10.932], [6.698, 5.622, 6.12], [3.082, 10.198, 5.158], [1.592, 7.623, 14.237], [2.336, 0.606, 7.491], [5.566, 1.096, 12.985], [7.866, 4.524, 5.773], [3.543, 0.213, 11.303], [9.377, 0.523, 6.326], [7.292, 7.122, 5.764], [1.704, 3.716, 5.877], [3.676, 7.601, 5.024], [1.979, 0.696, 5.896], [2.988, 7.994, 11.823], [5.271, 8.831, 10.793], [3.804, 6.419, 7.204], [4.608, 0.813, 8.838], [6.462, 5.165, 12.607], [5.356, 10.136, 13.582], [8.884, 2.026, 5.874], [8.414, 7.812, 8.741], [9.402, 3.874, 7.783], [4.685, 5.792, 8.395], [0.396, 0.261, 5.749], [1.455, 3.291, 10.073], [4.797, 6.99, 17.109], [2.661, 4.949, 5.314], [9.754, 5.168, 8.688], [0.123, 4.007, 5.516], [9.535, 2.68, 11.042], [8.177, 1.631, 14.474], [8.583, 10.438, 10.593], [7.627, 7.644, 10.142], [7.172, 8.71, 6.197], [8.931, 4.12, 11.495], [5.878, 1.112, 11.343], [8.358, 9.813, 5.828], [4.127, 9.036, 5.703], [3.829, 6.07, 5.621], [2.122, 2.226, 5.321], [6.093, 7.454, 10.659], [4.544, 1.227, 10.454], [5.762, 9.239, 5.531], [9.717, 8.799, 8.986], [4.676, 7.6, 14.166], [7.339, 3.191, 17.534], [8.109, 0.22, 15.202], [3.838, 9.521, 21.441], [0.336, 5.64, 22.921], [2.085, 1.684, 22.544], [3.73, 8.682, 17.513], [7.333, 4.277, 21.451], [5.413, 5.832, 18.747], [2.086, 6.937, 22.549], [9.076, 5.687, 20.97], [7.338, 8.085, 22.976], [9.074, 0.436, 20.958], [0.336, 8.082, 22.972], [7.13, 6.98, 18.94], [0.335, 4.274, 21.446], [7.403, 9.778, 19.32], [9.016, 9.858, 17.377], [7.415, 1.822, 19.194], [5.588, 8.406, 21.16], [6.116, 4.849, 16.996], [2.084, 5.686, 20.966], [3.783, 7.276, 19.235], [0.311, 8.465, 17.665], [7.333, 2.832, 22.974], [7.335, 9.523, 21.441], [9.082, 3.16, 21.157], [9.063, 5.856, 18.792], [9.085, 8.407, 21.157], [0.334, 9.522, 21.443], [7.33, 0.39, 22.915], [9.865, 6.458, 14.891], [3.424, 3.467, 12.307], [0.335, 9.762, 19.294], [9.081, 1.686, 22.543], [5.584, 3.16, 21.16], [1.929, 0.727, 18.832], [5.587, 5.689, 20.968], [3.798, 10.216, 19.114], [2.047, 7.486, 17.331], [0.447, 3.251, 17.653], [5.752, 1.975, 17.388], [3.837, 0.387, 22.914], [2.087, 3.157, 21.155], [0.336, 2.83, 22.967], [9.09, 0.75, 18.896], [5.583, 0.437, 20.956], [3.836, 8.081, 22.972], [7.39, 4.466, 19.245], [2.086, 8.407, 21.157], [9.123, 7.366, 17.476], [5.587, 6.936, 22.554], [5.682, 9.531, 17.487], [5.687, 6.266, 15.433], [5.583, 1.683, 22.544], [6.995, 1.727, 13.419], [9.202, 2.131, 17.404], [0.327, 0.389, 22.914], [5.784, 0.592, 18.775], [0.353, 6.995, 19.154], [2.165, 6.027, 18.868], [6.99, 7.676, 15.795], [1.81, 10.028, 17.202], [9.194, 4.662, 17.069], [7.332, 5.64, 22.932], [9.084, 6.937, 22.553], [3.832, 2.829, 22.974], [3.836, 4.273, 21.448], [2.082, 0.434, 20.961], [0.273, 4.484, 19.281], [3.835, 5.639, 22.923], [3.815, 4.642, 19.315], [2.296, 5.086, 12.515], [4.587, 9.171, 14.443], [9.191, 9.925, 15.834], [2.3, 10.432, 15.674], [9.625, 1.612, 13.706], [9.214, 4.645, 14.863], [3.057, 6.68, 13.356], [7.388, 8.448, 17.576], [1.541, 0.942, 14.803], [2.588, 5.062, 15.971], [3.623, 5.433, 15.032], [7.054, 5.275, 14.133], [1.294, 2.277, 12.46], [0.461, 3.362, 15.081], [8.147, 9.398, 12.307], [4.918, 4.757, 12.612], [0.29, 1.839, 19.271], [9.562, 4.548, 12.891], [1.804, 4.855, 17.183], [2.157, 2.207, 17.62]]}, "structure_after_r2SCAN": {"cell_angstrom": [10.5, 10.5, 28.0], "elements": "O O Si O O O O Si O O O Si O O O Si O Si Si O O O O O O O Si O Si Si O O O Si O O Si O Si O Si O O O O Si O O Si O Si O O O O Si O O Si O O Si Si O O Si Si O Si Si O O O Hf O Hf O Hf Hf Hf Hf Hf O O O O O Hf O O O O O O O Hf O Hf O Hf O Hf O O Hf O Hf O Hf O O O Hf O O O O Hf O O O O O Hf O Hf Hf O O O Hf O Hf O O O O Hf O Hf O O O O O Be Be Be O Sn Sn Sn O Be O O O O Sn O O O O O", "tags": "01110110011110011111010011011001010100000110011000001100011110110000110111122212122222121112121122212221112212111122212212121121121111112222212111111111111111111111", "positions_angstrom": [[8.967, 6.445, 8.067], [7.982, 3.066, 15.078], [0.873, 2.253, 14.035], [5.141, 6.634, 9.655], [9.405, 0.626, 7.953], [10.429, 9.121, 15.318], [9.292, 5.077, 10.216], [9.169, 3.607, 6.198], [5.308, 5.463, 5.239], [6.381, 6.725, 12.013], [9.415, 8.617, 12.931], [-0.083, 7.988, 14.119], [3.879, 9.803, 15.299], [7.286, 8.563, 7.831], [1.901, 3.538, 7.48], [0.59, 2.215, 10.884], [0.417, 0.74, 10.169], [1.992, 4.322, 8.871], [9.619, 10.434, 9.471], [2.914, 9.33, 9.503], [4.008, 9.13, 7.32], [3.541, 4.792, 9.062], [6.119, 5.39, 7.672], [0.86, 5.498, 8.74], [3.894, 2.716, 10.668], [4.755, 2.053, 13.384], [3.455, 10.267, 8.315], [7.372, 4.196, 11.656], [3.736, 9.128, 10.889], [6.698, 5.622, 6.12], [3.082, 10.198, 5.158], [1.453, 7.837, 13.735], [2.336, 0.606, 7.491], [5.873, 1.184, 12.713], [7.866, 4.524, 5.773], [3.705, 0.201, 11.38], [9.377, 0.523, 6.326], [7.292, 7.122, 5.764], [1.704, 3.716, 5.877], [3.676, 7.601, 5.024], [1.979, 0.696, 5.896], [3.112, 7.916, 11.659], [5.372, 8.882, 10.74], [3.804, 6.419, 7.204], [4.608, 0.813, 8.838], [6.54, 5.216, 12.582], [6.03, 10.09, 13.231], [8.884, 2.026, 5.874], [8.414, 7.812, 8.741], [9.402, 3.874, 7.783], [4.685, 5.792, 8.395], [0.396, 0.261, 5.749], [1.424, 3.266, 9.985], [4.864, 7.226, 16.916], [2.661, 4.949, 5.314], [9.754, 5.168, 8.688], [0.123, 4.007, 5.516], [9.557, 2.676, 11.084], [8.392, 1.731, 14.303], [8.497, 10.455, 10.708], [7.644, 7.581, 10.123], [7.172, 8.71, 6.197], [8.984, 4.141, 11.479], [5.986, 1.253, 11.091], [8.358, 9.813, 5.828], [4.127, 9.036, 5.703], [3.829, 6.07, 5.621], [2.122, 2.226, 5.321], [6.121, 7.46, 10.607], [4.527, 1.272, 10.407], [5.762, 9.239, 5.531], [9.666, 8.838, 9.059], [4.705, 7.723, 13.965], [7.364, 3.427, 17.39], [8.201, 0.122, 14.682], [3.881, 9.824, 21.231], [0.38, 5.943, 22.711], [2.128, 1.988, 22.334], [3.812, 8.944, 17.363], [7.377, 4.58, 21.241], [5.488, 6.093, 18.58], [2.13, 7.24, 22.339], [9.12, 5.99, 20.759], [7.382, 8.388, 22.766], [9.117, 0.739, 20.748], [0.379, 8.386, 22.762], [7.188, 7.259, 18.726], [0.379, 4.577, 21.236], [7.482, 10.059, 19.086], [9.03, 10.159, 17.089], [7.47, 2.102, 19.006], [5.632, 8.71, 20.95], [6.16, 5.08, 16.808], [2.128, 5.989, 20.756], [3.847, 7.599, 19.025], [0.41, 8.707, 17.459], [7.377, 3.135, 22.764], [7.379, 9.826, 21.231], [9.126, 3.464, 20.947], [9.112, 6.133, 18.611], [9.128, 8.71, 20.947], [0.378, 9.825, 21.233], [7.374, 0.693, 22.705], [9.856, 6.639, 14.749], [3.532, 3.462, 12.426], [0.39, 10.056, 19.02], [9.125, 1.989, 22.333], [5.628, 3.463, 20.95], [1.995, 0.985, 18.627], [5.631, 5.992, 20.758], [3.862, 10.496, 18.923], [2.137, 7.733, 17.094], [0.496, 3.483, 17.461], [5.8, 2.205, 17.178], [3.881, 0.69, 22.704], [2.131, 3.46, 20.944], [0.38, 3.133, 22.757], [9.143, 1.011, 18.689], [5.626, 0.74, 20.746], [3.88, 8.384, 22.762], [7.42, 4.757, 19.039], [2.13, 8.71, 20.947], [9.186, 7.645, 17.279], [5.631, 7.239, 22.344], [5.743, 9.781, 17.303], [5.75, 6.483, 15.304], [5.627, 1.986, 22.334], [7.506, 1.575, 12.908], [9.232, 2.361, 17.163], [0.371, 0.692, 22.704], [5.838, 0.855, 18.598], [0.423, 7.284, 18.934], [2.237, 6.312, 18.678], [7.014, 7.967, 15.562], [2.025, 10.255, 16.961], [9.142, 4.874, 16.844], [7.376, 5.943, 22.721], [9.128, 7.24, 22.343], [3.876, 3.132, 22.764], [3.879, 4.576, 21.238], [2.126, 0.737, 20.751], [0.254, 4.767, 19.066], [3.879, 5.942, 22.713], [3.861, 4.947, 19.084], [2.439, 5.079, 12.431], [4.872, 9.242, 14.263], [9.265, 10.028, 15.612], [2.618, 10.689, 15.492], [9.903, 1.628, 13.755], [9.233, 4.815, 14.766], [3.017, 6.772, 13.252], [7.447, 8.715, 17.38], [1.927, 1.261, 14.659], [2.635, 5.154, 15.866], [3.613, 5.594, 14.893], [7.176, 5.423, 14.08], [1.4, 2.394, 12.394], [0.561, 3.545, 15.035], [8.084, 10.01, 12.608], [5.051, 4.68, 12.701], [0.336, 2.108, 19.049], [9.652, 4.564, 12.859], [1.791, 5.123, 17.035], [2.221, 2.476, 17.424]]}, "run_times": ["melt and quench of 2 cells with the learned potential PET-MAD, 64 runs (164 atoms): 2,167 to 7,486 s each on 4 vCPUs (AMD EPYC, Intel Xeon).", "r²SCAN relaxation, 128 runs (164 atoms): 135 to 988 s each on 16 vCPUs (AMD EPYC, Intel Xeon).", "HSE06 single point, 4 runs (164 atoms): 730 to 1,393 s each on 16 vCPUs (AMD EPYC, Intel Xeon)."]}